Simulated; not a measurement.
{"property": "capture of carriers at a defect's level", "host": "monoclinic HfO₂", "formula": "HfO2", "space_group": "P2_1/c", "defect": "Sn on a site of Hf next to an interstitial Cu", "symbol": "Sn_Hf–Cu_i", "level": "(+1/0)", "series": ["Capture at the levels of Sn_Hf–Cu_i in monoclinic HfO₂", "Capture at the (+1/0) level of Sn_Hf in monoclinic HfO₂, alone and with a neighbouring defect", "Capture at the (+1/0) level of Cu_i in monoclinic HfO₂, alone and with a neighbouring defect"], "method": "Every value is calculated by DFT, and not measured, in our plane-wave PAW DFT code. Each is under its method's name: the screened hybrid HSE06; DD-r²SCAN, which is r²SCAN with a share of 1/ε∞ = 0.22 of unscreened exact exchange; the middle-range hybrid HISS; or plain r²SCAN, whose gap is too narrow. The cell has 144 sites, on r²SCAN's lattice, with one mean-value k-point and smooth cutoffs centred on 510 eV (HSE06 and HISS) and 540 eV (DD-r²SCAN and r²SCAN). Each charge's start came from a search of many sites, shapes and spins in r²SCAN and HSE06, on an earlier build. HSE06 relaxed those starts. To find two states that a downhill path joins, one charge's structure is then given the other charge and relaxed. Each method relaxed both states at those spins, and followed each along the line through the minima, with closed shells kept unpolarised. Lower electronic states were searched for at both minima's structures, and not at the other points. The points take a looser SCF tolerance than the default, which moved a test's energy by under 0.2 meV. Where the carrier leaves its orbital on the defect, the difference of the two curves is extended as a straight line. Levels have Kumagai and Oba's correction (Phys. Rev. B 89, 195205), and count from that method's own band edges. The ions beyond the cell are added, as a second vibration that a point charge displaces, to the relaxation energies, Huang–Rhys factors, light, barriers and cross-sections. Cross-sections follow Alkauskas, Yan and Van de Walle (Phys. Rev. B 90, 075202), on each method's anharmonic curves. All take HSE06's electron–phonon coupling with the bands within 26 meV of the edge, uncorrected for the cell's charge, and a point charge's Sommerfeld factor at HSE06's harmonic mean mass. That analysis is by our own code. There is no spin–orbit coupling, dispersion term, vibrational entropy or narrowing of the gap by vibrations.", "lab_check": {"result": "This kind missed most of the marks that were set before it was compared with measurements. Only its levels passed. The figures are HSE06's, mostly for Si, Ge and GaN, and no gate oxide or silicon nitride was checked.", "levels": "Passed in HSE06 and DD-r²SCAN, and missed in the other two. 55 of 57 were found, and missed by 0.13 eV on average (10% of the gap), and by up to 0.67. DD-r²SCAN's missed by 0.13, HISS's by 0.18 and r²SCAN's by 0.28. Differences within a host missed by 0.14 eV, which is 90% of their mean size, though those over 0.2 eV had the right sign in 93% of pairs. The only three in oxides (Ga₂O₃ and ZnO) were all about 0.4 eV too shallow (34 to 71% of their depth). HSE06's gaps of GaN and AlN are 8% too narrow, and the other hybrids' 5 to 16% too wide. Oxides' gaps may be further off.", "relaxation_energies": "Missed. 20 were too large by 0.17 eV on average (53% of the measured mean), as an offset and not a factor, and the other hybrids' were larger still. In GaN about 0.07 eV of that comes from how the measured ones are defined. Changes within a host were good to 28%, and those over 0.1 eV had the right sign in 96% of pairs. Ten phonon energies were 37% too low, largely as they leave out the ions beyond the cell.", "light": "Missed. All 16 energies were too low, by 0.45 eV on average (17%; DD-r²SCAN's missed by 12% and HISS's by 11%) and by up to 1.3 in ZnO, though changes over 0.2 eV within a host all had the right sign. Ten widths in GaN were within 11% on average, but their order was unreliable.", "cross_sections": "Missed badly. 30 of 44 got a value. The 16 that release under three times their relaxation energy were off by a median factor of 10, and by up to 10⁵. The other 14 were off by a median factor of about 6,000, and by up to 10¹⁰ or more, nearly all too low, as were all 7 at attractive centres.", "barriers": "Missed. The cross-sections' own had a value for only 11, which missed by 0.02 eV on average, or as much as their size. Of the 16 classical barriers on the curves, 8 were under 0.1 eV, and the rest were 0.12 to 2.3 eV. So a high barrier or a small cross-section here doesn't show that the real capture is slow."}, "known_error": "A random sample, of 69 levels of 25 defects, was repeated in HSE06 in a cell about twice as large, at one k-point. In gaps over 2 eV the levels moved by 0.3% of the gap on average, the relaxation energies by 1.5% of their mean and the barriers by 5% of theirs. In narrower gaps those were 1.3%, 7% and 27%, the last mostly in a few cases. Cross-sections typically moved under twofold, but at worst by over 10⁵ (in Ge). By the later, fuller set of those repeats, about one in nine distances between the minima, and one in seven Huang–Rhys factors, moved by 10% or more. Searching 26 crossings in all coordinates changed their barriers by about 20% of their mean, and lowered 5 by over 0.1 eV. In a small cell, VASP's HSE06 repeated 172 sums of the two relaxation energies to 0.3% of their mean in the wider gaps, and to 0.5% in the narrower. In one more it ended in another electronic state, and was 55% higher. A barrier that rests on an extended curve is rough. Searching 61 defects again, with three times the random moves, found a lower state at 7 of their 183 stable charges (4%).", "definitions": "Q is the mass-weighted distance along the straight line from the higher charge's minimum (x = 0) to the lower's (x = 1). A charge's relaxation energy is its energy at the other's structure above its own minimum. Its phonon energy is from the cell's curvature along Q about that minimum, and its Huang–Rhys factor counts the phonons in its relaxation. A barrier on the curves is the least classical energy at which the two states meet, with the carrier at its band's edge. Tunnelling or a crossing off the line can make a real activation energy far lower, and a repulsive centre's field adds to it. Marcus's is (released − λ)²/4λ, for the mean relaxation energy λ, where the two are within twofold. A capture is inverted if it releases more than the final charge's relaxation energy. Light's energies are vertical ones, between the level and that band's edge. They're given where they lie in the gap and both charges keep the carrier on the defect, and don't show that it glows. A width is at half height, for a Gaussian. It takes one vibration along the line for all those in the cell, and so is narrower than they would give wherever soft and stiff ones both take part. A cross-section is for direct capture by many phonons alone, into one final structure, and is the coefficient over √(3kT/m), with the density-of-states mass. It leaves out capture through excited or hydrogen-like states, other vibrations, Auger capture and light, so a real one can be far larger. The carrier is taken to be in its band, though many oxides trap holes by themselves. A host's atom between the sites, with an empty site beside it, has sometimes just swung aside by about 1 Å, with its bonds whole. A small v is a vacancy.", "notes_with_values_in_HSE06_unless_they_name_another_method": ["In this host HSE06 traps a hole with no defect, about 0.11 eV from its band's edge. So a defect binds one only by as much as its level is deeper than that.", "Some of these results are doubtful; see the notes after them."], "band_gap_eV": {"HSE06": 5.72, "DD-r²SCAN": 6.58, "HISS": 6.58, "r²SCAN": 4.59}, "level_above_valence_band_eV": {"HSE06": 4.28, "DD-r²SCAN": 4.82, "HISS": 5.03, "r²SCAN": 3.5}, "distance_between_the_minima_u½Å": {"HSE06": 2.7, "DD-r²SCAN": 2.89, "HISS": 2.92, "r²SCAN": 2.61}, "longest_move_of_an_atom_Å": {"HSE06": 0.31, "DD-r²SCAN": 0.34, "HISS": 0.36, "r²SCAN": 0.29}, "part_of_each_relaxation_energy_from_ions_beyond_the_cell_eV": 0.28, "states": [{"charge": 1, "net_spin_μB": 0, "structure_in_HSE06": "One Cu lies between the sites, with 5 O at 1.94 to 2.52 Å, 1 Sn at 2.53 Å and 3 Hf at 2.67 to 2.82 Å. One Sn lies on a 7-fold site of Hf, with 7 O at 2.04 to 2.57 Å and 1 Cu at 2.53 Å. Those two atoms are 2.53 Å apart.", "relaxation_energy_eV": {"HSE06": 1.26, "DD-r²SCAN": 1.34, "HISS": 1.41, "r²SCAN": 1.15}, "phonon_energy_meV": {"HSE06": 38, "DD-r²SCAN": 37, "HISS": 38, "r²SCAN": 36}, "Huang_Rhys_factor": {"HSE06": 29.0, "DD-r²SCAN": 32.0, "HISS": 33.0, "r²SCAN": 27.0}}, {"charge": 0, "net_spin_μB": 1, "structure_in_HSE06": "One Cu lies between the sites, with 5 O at 1.97 to 2.50 Å, 1 Sn at 2.44 Å and 2 Hf at 2.75 Å. One Sn lies on a 7-fold site of Hf, with 6 O at 2.03 to 2.57 Å and 1 Cu at 2.44 Å. Those two atoms are 2.44 Å apart.", "relaxation_is_a_rough_one_from_an_extended_curve_in": "r²SCAN", "relaxation_energy_eV": {"HSE06": 1.26, "DD-r²SCAN": 1.36, "HISS": 1.46, "r²SCAN": 1.11}, "phonon_energy_meV": {"HSE06": 35, "DD-r²SCAN": 35, "HISS": 36, "r²SCAN": 33}, "Huang_Rhys_factor": {"HSE06": 31.0, "DD-r²SCAN": 34.0, "HISS": 36.0, "r²SCAN": 28.0}}], "electron_capture": {"reaction": "Sn_Hf–Cu_i(+1) + e⁻ → Sn_Hf–Cu_i(0)", "centre": "attractive", "energy_released_eV": {"HSE06": 1.44, "DD-r²SCAN": 1.76, "HISS": 1.55, "r²SCAN": 1.08}, "barrier_rests_on_an_extended_curve_in": "HSE06, DD-r²SCAN, HISS and r²SCAN", "barrier_on_the_curves_eV": {"HSE06": 0.01, "DD-r²SCAN": 0.05, "HISS": 0.0, "r²SCAN": 0.0}, "Marcus's_barrier_eV": {"HSE06": 0.01, "DD-r²SCAN": 0.03, "HISS": 0.0, "r²SCAN": 0.0}, "emitted_light_eV": {"HSE06": 0.18, "DD-r²SCAN": 0.39, "HISS": 0.09}, "absorbed_light_that_frees_the_carrier_eV": {"HSE06": 2.69, "DD-r²SCAN": 3.1, "HISS": 2.96, "r²SCAN": 2.23}, "doubts_on_the_cross_section": "A value over 2.7e-14 cm² passes what s-wave scattering allows at 300 K, so it only shows that the capture is very fast.", "direct_multiphonon_cross_section_at_300_K_cm²": {"HSE06": 2.6e-13, "DD-r²SCAN": 1.2e-13, "HISS": 3.5e-13, "r²SCAN": 2.9e-13}, "its_range_among_the_hybrids_in_decades": 0.5, "in_HSE06": {"coupling_eV_per_u½Å": 0.039, "coupling_taken_at": "Sn_Hf–Cu_i(0)", "Sommerfeld_factor_at_300_K": 10.0, "coefficient_at_300_K_cm³_per_s": 2.4e-06, "cross_section_cm²": {"150 K": 5.2e-13, "450 K": 1.7e-13}, "its_activation_energy_near_300_K_eV": -0.03}}, "hole_capture": {"reaction": "Sn_Hf–Cu_i(0) + h⁺ → Sn_Hf–Cu_i(+1)", "centre": "neutral", "energy_released_eV": {"HSE06": 4.28, "DD-r²SCAN": 4.82, "HISS": 5.03, "r²SCAN": 3.5}, "barrier_on_the_curves_eV": {"HSE06": "over 2.5", "DD-r²SCAN": "over 2.5", "HISS": "over 2.5"}, "Marcus's_barrier_eV": {"HSE06": 1.82, "DD-r²SCAN": 2.23, "HISS": 2.24, "r²SCAN": 1.25}, "emitted_light_eV": {"HSE06": 3.03, "DD-r²SCAN": 3.48, "HISS": 3.61, "r²SCAN": 2.36}, "its_width_at_0_K_eV": {"HSE06": 0.53, "DD-r²SCAN": 0.53, "HISS": 0.55, "r²SCAN": 0.51}, "absorbed_light_that_frees_the_carrier_eV": {"HSE06": 5.54, "DD-r²SCAN": 6.19, "HISS": 6.49}, "doubts_on_the_cross_section": "In HSE06 the capture releases over three times its relaxation energy, where one vibration gives far too little, and other routes usually take over.", "direct_multiphonon_cross_section_at_300_K_cm²": {"HSE06": "under 1e-24", "DD-r²SCAN": "under 1e-24", "HISS": "under 1e-24", "r²SCAN": "under 1e-24"}, "in_HSE06": {"coupling_eV_per_u½Å": 0.036, "coupling_taken_at": "Sn_Hf–Cu_i(+1)", "Sommerfeld_factor_at_300_K": 1.0}}, "agreement_between_methods": {"the_level_lies": {"in the gap's upper half": "HSE06, DD-r²SCAN, HISS and r²SCAN"}, "the_lower_barrier_on_the_curves_is": {"the electron's": "HSE06, DD-r²SCAN, HISS and r²SCAN"}, "the_electron's_capture_is": {"inverted": "HSE06, DD-r²SCAN and HISS", "not inverted": "r²SCAN"}, "the_hole's_capture_is": {"inverted": "HSE06, DD-r²SCAN, HISS and r²SCAN"}, "range_of_λ_among_the_hybrids_as_percent_of_its_mean": 13}, "atoms_in_HSE06": {"orbital_that_takes_the_carrier": "By Löwdin's projections at x = 0.5 and one k-point, which can make like atoms differ, it has 43% on Sn1 (mostly s), 7% on O3 (mostly p) and 6% on O7 (mostly p), and 3% on the half of the atoms that is furthest from the defect.", "bonds_and_near_distances_that_change_most_Å_from_+1_to_0": ["O3–Sn1 2.184 → 2.570", "Hf2–O3 2.434 → 2.181", "O7–Cu1 2.361 → 2.464", "O8–Sn1 2.109 → 2.205", "O6–Sn1 2.059 → 2.152", "O5–Sn1 2.052 → 2.143"], "columns": "atom | place at x = 0, in Å from the defect's middle | move to x = 1, in Å | moments at x = 0 and 1, in μB | Bader charges likewise", "nearest_atoms": ["Cu1 | -0.51 0.24 1.13 | 0.06 0.02 -0.12 | 0.00 0.09 | 0.64 0.60", "Sn1 | 0.51 -0.24 -1.13 | -0.03 -0.05 -0.04 | 0.00 0.35 | 2.58 2.06", "O1 | -1.19 -0.99 2.47 | 0.04 0.06 -0.05 | 0.00 0.00 | -1.33 -1.34", "O3 | 1.16 1.11 0.46 | 0.07 0.22 0.21 | 0.00 0.09 | -1.36 -1.36", "O4 | -0.27 -0.92 -2.89 | -0.01 -0.01 -0.06 | 0.00 0.02 | -1.36 -1.36", "O5 | -1.23 0.85 -1.20 | -0.10 0.01 -0.04 | 0.00 0.07 | -1.35 -1.35", "O6 | 2.06 -1.36 -1.89 | 0.06 -0.07 -0.09 | 0.00 0.05 | -1.38 -1.40", "O7 | -0.61 -1.71 -0.20 | -0.03 -0.16 -0.02 | 0.00 0.08 | -1.34 -1.34", "O8 | 1.58 1.28 -2.13 | 0.05 0.04 -0.01 | 0.00 0.05 | -1.39 -1.39", "O9 | 0.71 1.31 3.09 | -0.02 -0.01 0.08 | 0.00 0.00 | -1.42 -1.41", "Hf1 | -2.96 0.17 2.21 | 0.02 0.01 -0.01 | 0.00 0.00 | 2.74 2.74", "Hf2 | 0.06 2.87 1.74 | 0.03 -0.01 0.01 | 0.00 0.01 | 2.73 2.74", "Hf3 | 3.18 0.18 -3.12 | -0.01 0.00 0.01 | 0.00 0.01 | 2.77 2.77"]}, "curves_in_HSE06": {"columns": "x | Q in u½Å | the cell's energy in eV above its own minimum, of Sn_Hf–Cu_i(+1) | of Sn_Hf–Cu_i(0). Brackets mark a point that the curve leaves out, as one charge's electrons are changing their state there or before it, and a dash one that wasn't obtained.", "points": ["-1.14 | -3.08 | 2.663 | –", "-0.90 | -2.43 | 1.453 | –", "-0.64 | -1.72 | 0.646 | –", "-0.36 | -0.96 | 0.179 | (1.518)", "0.00 | 0.00 | 0.000 | 0.974", "0.25 | 0.67 | 0.071 | 0.573", "0.50 | 1.35 | 0.266 | 0.261", "0.75 | 2.02 | 0.569 | 0.066", "1.00 | 2.70 | 0.973 | 0.000", "1.36 | 3.68 | 1.748 | 0.145", "1.74 | 4.69 | 2.797 | 0.608", "2.11 | 5.70 | 4.129 | 1.411", "2.50 | 6.74 | 5.816 | 2.614"]}, "host_crystal": {"primitive_cell_Å": ["5.1136 0.0000 -0.0068", "0.0000 5.1816 0.0000", "-0.8647 0.0000 5.2237"], "supercell_matrix": [[-1, 2, -1], [1, 2, 1], [2, -1, -1]], "nearest_image_Å": 12.4, "means_over_directions_in_r²SCAN": {"optical_permittivity": 4.55, "static_permittivity": 17.6, "mean_longitudinal_optical_phonon_meV": 83}, "masses_of_one_band_and_valley_in_HSE06": {"electron": {"density_of_states": 1.6, "harmonic_mean": 1.3}, "hole": {"density_of_states": 3.1, "harmonic_mean": 2.7}}}, "notes_on_the_results": {"notes_with_values_in_HSE06_unless_they_name_another_method": ["Sn_Hf–Cu_i(0) is never the lowest charge (a negative U), by at least 0.13 eV: +1 and -1 are equal at 4.15 eV from the valence band's edge."]}, "run_times": ["HSE06 relaxation and search for lower electronic states in our DFT code, 3 runs (145 atoms): 33 to 42 s each on one H100.", "HSE06 in our DFT code: both charges' relaxations, the points of both curves, and the searches for lower electronic states (145 atoms): 225 s on one H100.", "HSE06 relaxation of the perfect supercell, and band edges in the primitive cell, in our DFT code (144 atoms): 19 s on one H200.", "HSE06 electron–phonon couplings with the band edges in our DFT code (145 atoms): 164 s on one H100.", "DD-r²SCAN in our DFT code: both charges' relaxations, the points of both curves, and the searches for lower electronic states (145 atoms): 315 s on one H100.", "DD-r²SCAN relaxation of the perfect supercell, and band edges in the primitive cell, in our DFT code (144 atoms): 17 s on one H200.", "HISS in our DFT code: both charges' relaxations, the points of both curves, and the searches for lower electronic states (145 atoms): 280 s on one H100.", "HISS relaxation of the perfect supercell, and band edges in the primitive cell, in our DFT code (144 atoms): 49 s on one H200.", "r²SCAN in our DFT code: both charges' relaxations, the points of both curves, and the searches for lower electronic states (145 atoms): 1,003 s on 32 vCPUs (AMD EPYC 9755).", "r²SCAN relaxation of the perfect supercell, and band edges in the primitive cell, in our DFT code (144 atoms): 20 s on 32 vCPUs (AMD EPYC)."]}